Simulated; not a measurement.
{"formula": "MgZn4O5", "space_group": "P3m1", "property": "point defect", "of": {"defect": "Zn vacancy", "site": ["Zn", "1a", 0, 0, 0.3981]}, "method": {"name": "r²SCAN supercell at one k-point, searched from several starting structures in PBEsol, corrected for its size, and set against HSE06's band edges", "program": "VASP 6.6.1, with our DFT code for the band edges and the permittivity, and pydefect 0.10.1 for the correction"}, "notes": ["O₂ is taken as no richer than at 1000 K and 1 bar, and all else is at 0 K.", "The remaining notes are on the crystal's structure and ground state.", "The gap of an oxide of Zn, Cd, In or tetravalent Sn in r²SCAN is often half the real one."], "caution": "Some of these results are doubtful; see the notes after them.", "structure": {"cell": {"a": 3.245, "c": 25.895}, "sites": [["Mg", "1a", 0, 0, 0], ["Mg", "1a", 0, 0, 0.1993], ["Zn", "1a", 0, 0, 0.3981], ["Zn", "1a", 0, 0, 0.5985], ["Zn", "1a", 0, 0, 0.799], ["Zn", "1b", "1/3", "2/3", 0.0984], ["Zn", "1b", "1/3", "2/3", 0.2978], ["Zn", "1b", "1/3", "2/3", 0.4983], ["Zn", "1b", "1/3", "2/3", 0.6988], ["Zn", "1b", "1/3", "2/3", 0.8992], ["O", "1a", 0, 0, 0.1229], ["O", "1a", 0, 0, 0.3215], ["O", "1a", 0, 0, 0.522], ["O", "1a", 0, 0, 0.7224], ["O", "1a", 0, 0, 0.9235], ["O", "1b", "1/3", "2/3", 0.0221], ["O", "1b", "1/3", "2/3", 0.2214], ["O", "1b", "1/3", "2/3", 0.4218], ["O", "1b", "1/3", "2/3", 0.6222], ["O", "1b", "1/3", "2/3", 0.8227]], "relaxed_in": "r²SCAN", "starting_structure": "a calculated one from the Materials Project"}, "values": {"host_band_gap_eV": 2.73, "stable_charges": null, "transition_levels": [{"charges": "0/-1", "above_valence_band_eV": null, "below_conduction_band_eV": null}, {"charges": "-1/-2", "above_valence_band_eV": null, "below_conduction_band_eV": null}], "formation_energy_with_fermi_level_at_valence_band_top_eV": {"0": null, "-1": null, "-2": 6.38}, "formation_energy_with_fermi_level_in_mid_gap_eV": null, "growth_for_these_energies": {"favours_the_defect": "most", "chemical_potentials_from_elements_at_0_K_eV": {"Zn": -2.17}, "in_equilibrium_with": ["the phases into which the crystal would decompose, in its place", "O₂ gas at 1000 K and 1 bar", "solid ZnO from the Materials Project"]}, "opposite_growth": {"chemical_potentials_from_elements_at_0_K_eV": {"Zn": 0.0}, "in_equilibrium_with": ["the phases into which the crystal would decompose, in its place", "elemental Zn"], "adds_to_formation_energy_eV": 2.17}, "unpaired_electrons": {"0": 2, "-1": 1, "-2": 0}}, "ground_state": {"method": "r²SCAN", "program": "our DFT code", "energy_above_hull_meV_per_atom": 22, "magnetic_order": "none"}, "notes_on_the_results": {"notes": ["Charges from +2 to −2 were calculated, in a supercell of 180 atoms whose images lie 9.7 Å apart. There, at one mean-value k-point, away from Γ, VASP relaxed 28 defect structures with PBEsol, and then, with r²SCAN, the best at each charge that the defect held. A relaxation stops, often at its first step in the second functional, once it is predicted to gain under 4 meV more in the first or 8 meV in the second, and that gain is counted. One that runs out of steps may have up to 50 meV left. The size correction (after Kumagai and Oba) uses a static permittivity of 8.1 to 8.7 by axis. Of three sites it is on the one that is lowest at a charge of −2, by 0.08 and 0.42 eV in PBEsol. Its other charges were started only there, and on another site its levels may differ. Of the eight sites that Zn has, only three were calculated.", "Aligned by the mean electrostatic potential, HSE06's valence-band top lies 0.92 eV below r²SCAN's, and its conduction-band bottom 0.35 eV above r²SCAN's, whose gap is 1.45 eV with the supercell's settings. Unless it is said below, a deep level stays put while those edges move, so its depth changes by that edge's shift.", "At a charge of −2, its 4 nearest O (at first 1.97 Å away) move by 0.1 to 0.7 Å outwards. At a charge of −1, with one unpaired electron and 49% of the atoms' spin on three O, its 4 nearest O (at first 1.97 Å away) move by 0.2 to 0.6 Å outwards. At a charge of 0, with two unpaired electrons and 45% of the atoms' spin on four O, its 4 nearest O (at first 1.97 Å away) move about 0.2 Å outwards.", "These energies put the crystal 22 meV per atom above its competing phases of other formulas, which is within the functional's error, so it is taken as level with them, which narrows the chemical potentials' range or fixes them.", "The following capture's numbers are only for information, and aren't settled, since the energy of one of its two charges isn't. At a charge of −2 the defect can capture a hole from the valence-band top, which frees 1.58 eV. The energy that the atoms then give to phonons is uncertain, since before they move the captured carrier may lie partly in a band, so it isn't given, and nor is what follows from it. Any error in HSE06's gap passes into these energies.", "At a charge of +2 at least one starting structure didn't settle, or rearranged the whole cell, and is left out. At a charge of 0 or above, the vacancy's holes can bond the anions around it in many ways. So further starting structures brought those anions together, or moved one towards the empty site. The most promising new structures, if any, were also relaxed in r²SCAN, and count where it finds them clearly lower. A still lower one isn't ruled out.", "This method gives each carrier all of its band edge's move from r²SCAN to HSE06, or none of it, though a carrier may really take a part. Carriers that several atoms near the defect share are given none, which may leave the calculated state too low at a charge of +1, 0 and −1. Carriers in a wide orbital are given all of it, which raises the calculated state by 1.8 eV at a charge of +2, and may be too much. So the energy at a charge of +2, +1, 0 or −1 turns on that, and isn't settled. That leaves the list of stable charges and the levels (0/−1) and (−1/−2) unsettled.", "These numbers aren't settled, and are only for information. The charges that came out stable are 0, −1 and −2. With the Fermi level at the valence-band top, the formation energy came out at 5.47 eV at a charge of +2, 4.42 eV at +1, 3.87 eV at 0 and 4.80 eV at −1. Counted from the valence-band top, the runs put the level (0/−1) at 0.92 eV and the level (−1/−2) at 1.58 eV. In mid-gap the formation energy came out at 3.43 eV.", "Each charge's spin was chosen at a k-point that splits degenerate levels, and in PBEsol unless another came close there, so a higher one may be the true one. HSE06 often makes so wide a gap too narrow, by a few tenths of an eV or, in the widest, by over 2 eV, so levels may lie further from one edge or both than is given, and one just inside the true gap may be missed. The edges' error also passes into the formation energies of charged states, and of those with a shallow or localised carrier."], "on_the_method": {"known_error": "This sort of defect wasn't checked systematically, but donors' levels deeper than 0.1 eV were 0.4 eV from measured ones on average, and anion vacancies' 0.6 eV; formation energies were 0.5 eV off for Schottky and Frenkel pairs, nearly all in halides, and a like calculation of neutral oxygen vacancies was 0.8 eV off."}}, "run_times": {"this_property": ["Our DFT code, r²SCAN single point (20 atoms, 49 k-points): 9 s on 4 vCPUs (AMD EPYC).", "Our DFT code, HSE06 single point (20 atoms, 144 k-points): 2.2 min on 16 vCPUs (AMD EPYC).", "Our DFT code, r²SCAN single point with band energies (20 atoms, 144 k-points, bands at 4 k-points): 19 s on 4 vCPUs (AMD EPYC).", "Our DFT code, r²SCAN DFPT Γ-point phonons, permittivity and Born charges with their ground state (20 atoms, 144 k-points, further k-points of its own for the field's response): 92 s on 16 vCPUs (AMD EPYC).", "pydefect, finite-size charge corrections, 28 runs: 2 to 8 s each on 4 vCPUs, summing to 1.9 min.", "Its runs, timed or not, include those on the perfect crystal, and any on an element, but not those behind its hull of competing phases."]}}